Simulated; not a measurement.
{"formula": "SrCa2BiP", "space_group": "P4/mmm", "property": "surface energy and band edges", "of": {"face": "(2 1 0)", "terminations": ["CaBi, with SrCaP at 1.21 Å beneath it as cut", "SrCaP, with CaBi at 1.21 Å beneath it as cut"]}, "method": {"name": "r²SCAN+rVV10 on a slab", "program": "dft"}, "notes": ["The cut breaks 8.7 Ca–Bi (3.93 Å), 5.8 Sr–Bi (3.82 Å) and 4.3 Ca–P (2.70 Å) bonds per nm², for the two new faces together.", "The slab's two sides differ, so its energy and stress are their means, and any pair of numbers is in the order of the terminations.", "The slab is bare and stoichiometric. A learned potential (PET-OMat) chose its cut and starting positions, from which r²SCAN+rVV10 relaxed it, with its middle held.", "The values leave out spin–orbit coupling.", "The remaining notes are on the crystal's structure and ground state.", "Without spin–orbit coupling, the gap in r²SCAN+rVV10 of a compound of Pb, Bi or Po can be far wider than the real one, as it is in PbTe and Bi₂Te₃.", "With spin–orbit coupling a gap in r²SCAN+rVV10 is usually too narrow, so it needn't be nearer the real one than the gap without."], "caution": "Some of these results are doubtful; see the notes after them.", "values": {"mean_surface_energy_J_per_m2": null, "ionisation_energy_eV": null, "electron_affinity_eV": null}, "structure": {"cell": {"a": 5.4, "c": 5.719}, "sites": [["Sr", "1a", 0, 0, 0], ["Ca", "2e", 0, 0.5, 0.5], ["Bi", "1c", 0.5, 0.5, 0], ["P", "1b", 0, 0, 0.5]], "relaxed_in": "r²SCAN+rVV10", "starting_structure": "a calculated one from the Alexandria database", "slab": {"atoms": 30, "thickness_A": 14.5, "surface_cell": {"a": 5.72, "b": 12.08, "gamma": 90.0}}}, "ground_state": {"method": "r²SCAN+rVV10", "program": "dft", "energy_above_hull_meV_per_atom": 103, "magnetic_order": "none"}, "notes_on_the_results": {"notes": ["More than 3.5 Å below the face, neighbouring atoms move 0.7 Å against each other as the slab relaxes, so it may no longer be a piece of this crystal. So its figures are unreliable, and none is given as a value."], "on_the_method": {"known_error": "None applies, since it gives no value."}}, "run_times": {"this_property": ["The learned potential PET-OMat, first guess at the structure, which DFT may not use (5 atoms): 6 s on 4 vCPUs (AMD EPYC).", "The learned potential PET-OMat, screening and relaxations of candidate slabs, 3 runs (at most 128 atoms): from 90 s (1 face) to 6.9 min (12 faces) on 16 vCPUs, summing to 11 min.", "r²SCAN+rVV10 single point, 7 runs: from 11 s (5 atoms, 6×6×6 k-mesh) to 61 s (20 atoms, 36 k-points, cell with vacuum) on 4 vCPUs (Intel Xeon), summing to 3.6 min.", "r²SCAN+rVV10 single point, 11 runs: from 18 s (10 atoms, 126 k-points) to 3.2 min (60 atoms, 9 k-points, cell with vacuum) on 16 vCPUs, summing to 12 min.", "r²SCAN+rVV10 relaxation in a fixed cell, 4 runs (cell with vacuum, 7 steps): from 61 s (40 atoms, 10 k-points) to 2.4 min (60 atoms, 4 k-points) on 16 vCPUs (Intel Xeon), summing to 6.0 min.", "r²SCAN+rVV10 single point with band energies (40 atoms, 18 k-points, bands at 18 k-points, cell with vacuum): 63 s on 16 vCPUs (AMD EPYC).", "r²SCAN+rVV10 single point with band energies, 2 runs (5 atoms, bands at 1 k-point): 8 s (108 k-points) and 8 s (5×5×5 k-mesh) on 4 vCPUs (Intel Xeon).", "HSE06 single point (5 atoms, 5×5×5 k-mesh): 10 s on 16 vCPUs (AMD EPYC).", "Together these used 8.1 vCPU-hours.", "These runs were for 5 cuts of its faces together."]}}